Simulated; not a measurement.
{"formula": "Ti4Co4Ge7", "space_group": "I4/mmm", "property": "Bader charges", "method": {"name": "r²SCAN, with Bader's analysis of the density", "program": "our DFT code", "known_error": "In our tests on over 100 crystals, our DFT code's and VASP's mean charges of an element differed by 0.01 e in the median, and by about 0.3 e at most, in perchlorates, where our DFT code's match a calculation with all the electrons."}, "notes": ["Sites are numbered by element in the order of the structure's list, and are given only where an element's atoms differ by 0.05 e or more.", "A Bader charge is not an oxidation state: in a salt it's usually smaller, and in an alloy it also counts how the atoms share the space.", "Our own script averages the atoms' charges, and gives any maximum of the density on a bond between two like atoms of a non-metal or metalloid to those atoms.", "Electrons between the atoms, as in an electride, count as an atom's unless the density has a maximum there.", "The remaining notes are on the crystal's structure and ground state.", "r²SCAN puts the magnetic metals Cr, Fe and Co too low in energy beside many of their compounds, so one that has been made can seem unstable, most of all where that element is among its competing phases."], "structure": {"cell": {"a": 12.773, "c": 5.048}, "sites": [["Ti", "8h", 0.3631, 0.3631, 0], ["Ti", "8i", 0.1922, 0, 0], ["Co", "16k", 0.15, 0.65, 0.25], ["Ge", "4e", 0, 0, 0.251], ["Ge", "8h", 0.2033, 0.2033, 0], ["Ge", "8i", 0.4031, 0, 0], ["Ge", "8j", 0.215, 0.5, 0]], "relaxed_in": "r²SCAN", "starting_structure": "a calculated one from the Materials Project"}, "values": {"mean_charges_e": {"Ti": 1.31, "Co": -0.31, "Ge": -0.57}, "charges_of_unlike_sites_e": {"Ge1": -1.3, "Ge2": -0.75, "Ge3": -0.01, "Ge4": -0.59}, "mean_basin_volumes_Å3": {"Ti": 10.7, "Co": 11.7, "Ge": 16.6}}, "ground_state": {"method": "r²SCAN", "program": "our DFT code", "energy_above_hull_meV_per_atom": 16, "magnetic_order": "none"}, "run_times": {"this_property": ["Our DFT code, r²SCAN single point with Bader charges (30 atoms, 320 k-points): 50 s on 16 vCPUs (AMD EPYC)."]}}